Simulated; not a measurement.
{"formula": "Sr2IrPd3Sn4", "space_group": "P-4m2", "property": "surface energy and work function", "of": {"face": "(1 0 0)", "terminations": ["SrPd2Sn2, with SrIrPdSn2 at 2.27 Å beneath it as cut", "SrIrPdSn2, with SrPd2Sn2 at 2.27 Å beneath it as cut"]}, "method": {"name": "r²SCAN on a slab", "program": "dft", "known_error": "In our r²SCAN tests, work functions were 0.2 eV too low on average and up to 0.7 (37 faces of 16 crystals), and five elements' mean surface energies within 21% of measurement; compounds' are untested."}, "notes": ["The surface stress is rough: in our test on one face of a metal, it went from 0.8 to 1.9 N/m with the mesh and the thickness.", "The cut breaks 11.9 Sr–Sn (3.49 to 3.63 Å), 9.9 Sr–Pd (3.47 to 3.55 Å), 5.9 Pd–Sn (2.65 to 2.73 Å), 4.0 Ir–Pd (3.21 Å), 4.0 Sn–Sn (3.21 Å), 2.0 Ir–Sn (2.65 Å) and 2.0 Sr–Ir (3.55 Å) bonds per nm², for the two new faces together.", "The slab's two sides differ, so its energy and stress are their means, and any pair of numbers is in the order of the terminations.", "The slab is bare and stoichiometric. A learned potential (PET-OMat) chose its cut and starting positions, from which r²SCAN relaxed it, with its middle held. A reconstruction may have been missed, and no other thickness was tried.", "The values leave out spin–orbit coupling."], "values": {"mean_surface_energy_J_per_m2": 0.88, "work_function_eV": [3.83, 3.85], "mean_tensile_surface_stress_averaged_over_directions_N_per_m": 1.2, "outer_atoms_move_out_from_slab_middle_A": [{"Sr": -0.17, "Pd": {"least": -0.38, "greatest": -0.08}, "Sn": 0.1}, {"Sr": -0.02, "Ir": -0.39, "Pd": -0.06, "Sn": {"least": 0.11, "greatest": 0.29}}]}, "structure": {"cell": {"a": 4.541, "c": 11.115}, "sites": [["Sr", "2g", 0, 0.5, 0.2455], ["Ir", "1a", 0, 0, 0], ["Pd", "1b", 0.5, 0.5, 0], ["Pd", "2g", 0, 0.5, 0.6357], ["Sn", "1c", 0.5, 0.5, 0.5], ["Sn", "1d", 0, 0, 0.5], ["Sn", "2g", 0, 0.5, 0.8766]], "relaxed_in": "r²SCAN", "starting_structure": "a calculated one from the Alexandria database", "slab": {"atoms": 30, "thickness_A": 13.6, "surface_cell": {"a": 4.54, "b": 11.12, "gamma": 90.0}}}, "ground_state": {"method": "r²SCAN", "program": "dft", "energy_above_hull_meV_per_atom": 18, "magnetic_order": "none"}, "run_times": {"this_property": ["The learned potential PET-OMat, first guess at the structure, which DFT may not use (10 atoms): 13 s on 4 vCPUs (Intel Xeon).", "The learned potential PET-OMat, screening and relaxations of candidate slabs, 3 runs (at most 112 atoms): from 30 s (1 face) to 6.0 min (13 faces) on 16 vCPUs (AMD EPYC), summing to 8.1 min.", "r²SCAN relaxation in a fixed cell, 5 runs (cell with vacuum): from 35 s (10 atoms, 64 k-points, 5 steps) to 4.2 min (60 atoms, 12 k-points, 5 steps) on 16 vCPUs (Intel Xeon), summing to 8.3 min.", "r²SCAN single point, 9 runs: from 18 s (10 atoms, 864 k-points) to 6.8 min (60 atoms, 30 k-points, cell with vacuum) on 16 vCPUs (Intel Xeon), summing to 18 min.", "r²SCAN single point (10 atoms, 144 k-points, cell with vacuum): 91 s on 4 vCPUs (Intel Xeon).", "Together these used 9.4 vCPU-hours.", "These runs were for 5 cuts of its faces together."]}}